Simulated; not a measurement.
{"formula": "SrMoO4", "space_group": "I4_1/a", "property": "relaxed structure and ground state", "method": {"name": "SCAN", "program": "VASP 6.6.1", "in_general": "The crystal is relaxed with density functional theory in VASP, a plane-wave PAW code, using SCAN, a meta-GGA functional, with spin. DFT starts from a learned potential's guess (PET-MAD or PET-OMat) where that lies near the starting structure, and from the starting structure too where the guess goes far. A few collinear magnetic orders are tried wherever a moment survives, and the relaxation keeps the starting symmetry unless such an order lowers it. All this is at 0 K, for perfectly ordered crystals, without zero-point energy, spin–orbit coupling, a Hubbard U or long-range dispersion forces. VASP gives the energies, forces and stresses, and our own optimiser moves the atoms and the cell, with the stress corrected for the finite cutoff."}, "structure": {"origin_choice": 2, "cell": {"a": 5.391, "c": 11.902}, "sites": [["Sr", "4a", 0, 0.25, 0.125], ["Mo", "4b", 0, 0.25, 0.625], ["O", "16f", 0.1405, 0.0144, 0.707]], "relaxed_in": "SCAN", "starting_structure": "a measured one from the Crystallography Open Database", "before_relaxation": {"space_group": "I4_1/a", "origin_choice": 2, "cell": {"a": 5.395, "c": 12.026}, "sites": [["Sr", "4a", 0, 0.25, 0.125], ["Mo", "4b", 0, 0.25, 0.625], ["O", "16f", 0.1354, 0.0127, 0.7067]]}}, "values": {"volume_Å3_per_atom": 14.41, "density_g_per_cm3": 4.75, "formation_energy_eV_per_atom": -2.781, "band_gap_eV": 4.12, "least_direct_gap_eV": 4.12, "magnetic_order": "none"}, "measured": ["Measured at an unlisted temperature: a = 5.395 Å and c = 12.026 Å (Bernuy-Lopez et al., Chemistry of Materials, 2007; COD 4001303). The relaxed volume is 1.2% smaller. In the measured cell, the relaxed fractional coordinates put every atom within 0.03 Å of its measured place."], "notes_on_the_results": {"notes": ["Relaxed SrMoO₄: space group I4_1/a, 12 atoms in the primitive cell, 14.41 Å³ per atom, 4.75 g/cm³", "Neighbours: Sr has 8 O (4 at 2.57 and 4 at 2.60 Å) [SrO₈ triangular dodecahedron]. Mo has 4 O at 1.77 Å [MoO₄ tetrahedron]. O has 1 Mo at 1.77 Å and 2 Sr at 2.57 and 2.60 Å. The shortest Sr–Mo distance is 3.81 Å.", "Formation energy: −2.781 eV per atom, from fcc Sr (space group Fm-3m, ferromagnetic in SCAN, unlike the real metal), bcc Mo (space group Im-3m) and O₂ molecules.", "Magnetism: no moments survive from a start with parallel spins.", "Band gap (SCAN): 4.12 eV, direct, at Γ."]}, "run_times": {"this_calculation": ["VASP, SCAN single point, 2 runs (12 atoms): 2.3 min (32 k-points, spin-polarised, light settings) and 3.0 min (128 k-points) on 4 vCPUs.", "The learned potential PET-OMat, finite-difference Hessian to precondition DFT's relaxation (12 atoms): 9 s on 4 vCPUs (AMD EPYC).", "VASP, SCAN relaxation (12 atoms, 32 k-points, 3 steps): 3.8 min on 4 vCPUs (Intel Xeon).", "VASP, SCAN single point with band energies (12 atoms, 75 k-points, bands at 52 k-points): 6.1 min on 4 vCPUs (Intel Xeon).", "Together these used 62 vCPU-minutes."]}}